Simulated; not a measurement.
{"formula": "Fe2Ge3O8", "space_group": "C2/m", "property": "electric field gradients and quadrupole couplings", "method": {"name": "r²SCAN+U (U = 2.5 eV on Fe)", "program": "dft", "known_error": "In our tests on 74 crystals, none a known magnet or with a U, 83 quadrupole couplings lay typically 10% from the measured ones, but small ones can be far off, and in four salts with nearly degenerate d orbitals Fe's Mössbauer splittings were mostly 1.6 to 3 times too large."}, "notes": ["The gradients are for atoms at rest. Vzz is the tensor's principal value of largest size. A coupling is the size of eQVzz/h, for the isotope's tabulated quadrupole moment Q (Stone, IAEA, INDC(NDS)-0833, 2021). A site's number counts its element's sites in the structure's order.", "The gradients are those of the magnetic state, whose order, uneven filling of the orbitals or slight distortion can give a site a gradient or an asymmetry that the structure's symmetry forbids. Where it makes a site's atoms differ, the largest is given. An NQR line leaves out the hyperfine field of that order, which would split it.", "The remaining notes are on the crystal's structure and ground state.", "In our tests on oxides, the gap in r²SCAN with a U missed measured ones by 0.5 eV on average, and was about as often too wide as too narrow.", "r²SCAN+U can choose the wrong magnetic order, or give one to a crystal that really has none."], "caution": "The crystal's structure or ground state is in some doubt; see the notes after the results.", "structure": {"cell": {"a": 10.103, "b": 5.729, "c": 4.903, "beta": 103.5}, "sites": [["Fe", "4i", 0.2861, 0, 0.8776], ["Ge", "2a", 0, 0, 0], ["Ge", "4h", 0, 0.2583, 0.5], ["O", "4i", 0.099, 0, 0.3753], ["O", "4i", 0.3962, 0, 0.593], ["O", "8j", 0.1102, 0.2247, 0.8705]], "relaxed_in": "r²SCAN+U (U = 2.5 eV on Fe)", "starting_structure": "a calculated one from the Alexandria database"}, "values": {"sites": {"Fe": {"Vzz_1e21_V_per_m2": 17.9, "asymmetry": 0.2}, "Ge1": {"Vzz_1e21_V_per_m2": -3.26, "asymmetry": 0.03, "isotope": "73Ge", "quadrupole_coupling_size_MHz": 15.5, "highest_NQR_line_MHz": 2.58}, "Ge2": {"Vzz_1e21_V_per_m2": 2.73, "asymmetry": 0.15, "isotope": "73Ge", "quadrupole_coupling_size_MHz": 12.9, "highest_NQR_line_MHz": 2.15}, "O1": {"Vzz_1e21_V_per_m2": -6.11, "asymmetry": 0.02, "Vzz_axis": "at 62° to its shortest bond (to Ge)", "isotope": "17O", "quadrupole_coupling_size_MHz": 3.78, "highest_NQR_line_MHz": 1.13}, "O2": {"Vzz_1e21_V_per_m2": -10.2, "asymmetry": 0.44, "Vzz_axis": "at 84° to its shortest bond (to Ge)", "isotope": "17O", "quadrupole_coupling_size_MHz": 6.32, "highest_NQR_line_MHz": 1.83}, "O3": {"Vzz_1e21_V_per_m2": -6.67, "asymmetry": 0.52, "Vzz_axis": "at 85° to its shortest bond (to Ge)", "isotope": "17O", "quadrupole_coupling_size_MHz": 4.13, "highest_NQR_line_MHz": 1.18}}}, "ground_state": {"method": "r²SCAN+U", "program": "dft", "energy_above_hull_meV_per_atom": 36, "magnetic_order": "antiferromagnetic"}, "notes_on_the_results": {"notes": ["By Löwdin's projections, O1's p orbital along the axis of Vzz holds 1.79 electrons, and the two across it 1.61 each on average; O2's p orbital along the axis of Vzz holds 1.87 electrons, and the two across it 1.63 each on average; O3's p orbital along the axis of Vzz holds 1.83 electrons, and the two across it 1.65 each on average. These counts move charge from anions to cations, so they compare only between sites with like neighbours, and to about 0.03 electron. In our tests such counts followed large changes of a gradient, but not always those of about 10%.", "The remaining notes are on the crystal's structure and ground state.", "The electrons with a U may settle in several states, and this is the lowest that a search found in this cell."]}, "run_times": {"this_property": ["r²SCAN+U single point with electric field gradients (26 atoms, 160 k-points, spin-polarised): 24 s on 16 vCPUs (AMD EPYC).", "r²SCAN+U single point (26 atoms, 160 k-points, spin-polarised): 36 s on 16 vCPUs (AMD EPYC).", "Together these used 16 vCPU-minutes."]}}